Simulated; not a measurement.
{"formula": "EuIr2P2", "space_group": "P3_221", "property": "piezoelectric response", "method": {"name": "r²SCAN, from the Berry phases and stresses of strained cells, the Born charges and the vibrations at Γ, at 0 K, with those charges from Berry phases, and with the electronic permittivity in PBEsol+U (U = 8.8 eV on Eu), in its magnetic order and averaged over that order's domains", "program": "dft", "known_error": "In our tests of r²SCAN on three crystals like wurtzite, d₃₃ was 2 to 20% from the measured one, and a soft crystal's coefficients, or those whose electrons' and atoms' parts largely cancel, can be much further off; none of those tests was on a magnet."}, "notes": ["The coefficients are the independent ones of one structural domain, in Voigt's notation, with x along a and y in the plane of a and b. e is for a held strain, and d for a free crystal. Both change sign in the inverted crystal.", "The remaining notes are on the crystal's structure and ground state.", "r²SCAN can make the volume of a compound of divalent Eu 5% too small.", "r²SCAN puts europium's filled 4f states too high, so the real gap may be much wider than r²SCAN's.", "The ground state's band edges weren't searched for again with spin–orbit coupling, so its gap with that may be too wide. The ground state's two gaps alone don't show whether spin–orbit coupling has inverted the bands.", "With spin–orbit coupling a gap in r²SCAN is usually too narrow, unless the bands are inverted, so it needn't be nearer the real one than the gap without.", "r²SCAN can choose the wrong magnetic order, or give one to a crystal that really has none."], "caution": "Some of these results are doubtful; see the notes after them.", "values": {"largest_longitudinal_e_C_per_m2": 0.87, "largest_longitudinal_d_pC_per_N": 12.8, "largest_shear_d_pC_per_N": 27.1, "size_of_hydrostatic_d_pC_per_N": 0.0, "largest_longitudinal_g_mV_m_per_N": 30.7, "largest_thickness_coupling_k2_percent": 1.0, "largest_shear_thickness_coupling_k2_percent": 6.2, "largest_clamped_film_e31f_C_per_m2": 1.77, "largest_harvesting_figure_GPa": 8.0, "e_C_per_m2": {"e11": 0.87, "e14": -0.64}, "d_pC_per_N": {"d11": 12.8, "d14": -12.9}, "elastic_constants_GPa": {"C11": 204, "C12": 126, "C13": 107, "C33": 265, "C44": 69.3, "C14": 10.0}}, "structure": {"cell": {"a": 6.679, "c": 7.08}, "sites": [["Eu", "3a", 0.3964, 0, "2/3"], ["Ir", "3a", 0.8687, 0, "2/3"], ["Ir", "3b", 0.4882, 0, "1/6"], ["P", "6c", 0.1194, 0.7797, 0.0433]], "relaxed_in": "r²SCAN", "starting_structure": "a calculated one from the Materials Project"}, "ground_state": {"method": "r²SCAN", "program": "dft", "energy_above_hull_meV_per_atom": 0, "magnetic_order": "antiferromagnetic"}, "notes_on_the_results": {"notes": ["Perturbation theory here doesn't take r²SCAN with spin, so the electronic permittivity, on which k² and g rest in part, is PBEsol+U's. HSE06 gave no electronic permittivity. One of its runs stopped before its end. So PBEsol stood in for HSE06, with a U of 8.8 eV on Eu. In our tests PBEsol+U's value was 8 to 34% above HSE06's in seven magnets, and 81% in one with a narrow gap, so it doesn't compare well with another crystal's in HSE06.", "The longitudinal e is largest in size along a, at +0.87 C/m². Of that, +0.37 comes from the electrons with the atoms held, and +0.50 from the atoms' shifts, to which the vibration at 85 cm⁻¹ (86% Eu and 12% Ir, by kinetic energy) gives +0.37.", "A plate's most nearly longitudinal thickness vibration has a coupling k² of up to 1.0%, with the plate's normal along a. Along it, the static permittivity with the cell held is 43.6, and the stiffness against stretching is 204 GPa. A shear thickness vibration's k² is up to 6.2%, with the normal along (x, y, z) = (0.00, −0.96, 0.27). Its motion is along (x, y, z) = (1.00, 0.00, 0.00), with an e of 0.98 C/m² in size and a stiffness at zero field of 36.2 GPa. The static permittivity along that normal is 44.9.", "In a film that its substrate holds in the plane, the transverse coefficient e₃₁,f, which is the charge on its faces for a stretch in the plane, is up to 1.77 C/m² in size, with the film's normal along a. With that normal, e₃₁,f is −1.77 C/m² for a stretch along (x, y, z) = (0.00, 0.89, 0.46), against −0.11 for one across that. Of the −1.77, −0.64 comes from the electrons with the atoms held, and −1.13 from the atoms' shifts, to which the vibration at 85 cm⁻¹ (86% Eu and 12% Ir, by kinetic energy) gives −0.58. The harvesting figure e₃₁,f²/ε is up to 8.0 GPa, with the normal along a, where the film's relative permittivity is 44.1.", "In size, the largest longitudinal d is 12.8 pC/N, along a. The largest voltage coefficient g of a plate with electrodes on its faces, which is d over the free crystal's permittivity, both along its normal, is 30.7 mV m/N, along a. The largest shear coefficient of any cut is 27.1 pC/N in size, with the field along (x, y, z) = (0.00, −0.97, 0.23), and the shear in a plane that contains the field. The crystal isn't polar, so an equal pressure on all sides gives no polarisation.", "A run warned that its k-mesh is coarse for the Berry phase, since the states at two neighbouring points overlap by only 0.78. So e and the figures that follow from it may be off, by an amount that we haven't tested.", "Spin–orbit coupling may invert the bands, and these values, which leave it out, could then be far off.", "For comparison, the crystal was relaxed again and calculated wholly in PBEsol, with a U of 8.8 eV on Eu. Its volume there is 0.8% smaller. Its gap on the k-mesh is then 0.48 eV. That gives a largest longitudinal e of 0.99 C/m² and d of 12.8 pC/N. That relaxation, and any run in PBEsol with phonons or Berry phases, count in this record's times, but not in its values."]}, "run_times": {"this_property": ["r²SCAN finite-difference Γ-point phonons with their ground state (30 atoms, 72 k-points, spin-polarised): 1.7 h on 16 vCPUs (AMD EPYC).", "r²SCAN single point with Berry-phase polarisation, 55 runs (30 atoms, spin-polarised): from 3.5 min (6×6×6 k-mesh) to 11 min (7×7×7 k-mesh) on 16 vCPUs, summing to 5.6 h.", "HSE06 single point (30 atoms, 24 k-points, spin-polarised): 4.8 min on 16 vCPUs (Intel Xeon).", "HSE06 DFPT permittivity and Born charges with their ground state, unfinished (30 atoms, 24 k-points, spin-polarised): 10 h on 32 vCPUs (AMD EPYC).", "PBEsol+U single point (30 atoms, 24 k-points, spin-polarised): 79 s on 4 vCPUs (AMD EPYC).", "PBEsol+U single point, 3 runs (30 atoms, spin-polarised): from 47 s (72 k-points) to 65 s (80 k-points) on 16 vCPUs (AMD EPYC), summing to 2.9 min.", "PBEsol+U single point with band energies, 6 runs (30 atoms, 72 k-points, spin-polarised): from 1.9 min (bands at 91 k-points) to 4.1 min (bands at 110 k-points) on 16 vCPUs (AMD EPYC), summing to 17 min.", "PBEsol+U DFPT permittivity and Born charges with their ground state (30 atoms, 72 k-points, 144-point k-mesh for the density and further k-points of its own for the field's response, spin-polarised): 28 min on 32 vCPUs (Intel Xeon).", "PBEsol+U relaxation (30 atoms, 45 k-points, spin-polarised, 5 steps): 73 s on 16 vCPUs (AMD EPYC).", "PBEsol+U DFPT Γ-point phonons, permittivity and Born charges with their ground state (30 atoms, 72 k-points, 144-point k-mesh for the density and further k-points of its own for the field's response, spin-polarised): 19 min on 32 vCPUs (AMD EPYC).", "PBEsol+U single point with Berry-phase polarisation, 9 runs (30 atoms, 7×7×7 k-mesh, spin-polarised): 2.6 to 13 min each on 32 vCPUs, summing to 46 min.", "Together these used 493 vCPU-hours."]}}